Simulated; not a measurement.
{"formula": "K2RhPu3O12", "space_group": "P1", "property": "electric field gradients and quadrupole couplings", "method": {"name": "r²SCAN+U (U = 1 eV on Pu)", "program": "dft", "known_error": "In our tests on 74 crystals, none a known magnet or with a U, 83 quadrupole couplings lay typically 10% from the measured ones, but small ones can be far off, and in four salts with nearly degenerate d orbitals Fe's Mössbauer splittings were mostly 1.6 to 3 times too large."}, "notes": ["The gradients are for atoms at rest. Vzz is the tensor's principal value of largest size. A coupling is the size of eQVzz/h, for the isotope's tabulated quadrupole moment Q (Stone, IAEA, INDC(NDS)-0833, 2021). A site's number counts its element's sites in the structure's order.", "Spin–orbit coupling is left out, which can move the gradients at and beside Pu. In our tests it moved some heavy elements' by next to nothing, and Bi's in Bi₂Se₃ by over half.", "The gradients are those of the magnetic state, whose order, uneven filling of the orbitals or slight distortion can give a site a gradient or an asymmetry that the structure's symmetry forbids. Where it makes a site's atoms differ, the largest is given. An NQR line leaves out the hyperfine field of that order, which would split it.", "The remaining notes are on the crystal's structure and ground state.", "With spin–orbit coupling a gap in r²SCAN+U is usually too narrow, so it needn't be nearer the real one than the gap without.", "r²SCAN+U can choose the wrong magnetic order, or give one to a crystal that really has none.", "With a U, an order of the f orbitals can distort a crystal far more than it really does."], "caution": "Some of these results are doubtful; see the notes after them.", "structure": {"cell": {"a": 7.313, "b": 7.421, "c": 7.52, "alpha": 63.34, "beta": 63.87, "gamma": 64.94}, "sites": [["K", "1a", 0, 0, 0], ["K", "1a", 0.3686, 0.3593, 0.1501], ["Rh", "1a", 0.8246, 0.5467, 0.5682], ["Pu", "1a", 0.3249, 0.5503, 0.568], ["Pu", "1a", 0.8218, 0.0472, 0.568], ["Pu", "1a", 0.8229, 0.5479, 0.0677], ["O", "1a", 0.1147, 0.8968, 0.5086], ["O", "1a", 0.1308, 0.493, 0.9035], ["O", "1a", 0.137, 0.488, 0.5024], ["O", "1a", 0.5124, 0.6043, 0.6396], ["O", "1a", 0.5171, 0.594, 0.2328], ["O", "1a", 0.5304, 0.2016, 0.6255], ["O", "1a", 0.7652, 0.4797, 0.8726], ["O", "1a", 0.7695, 0.8505, 0.5018], ["O", "1a", 0.7769, 0.8566, 0.8971], ["O", "1a", 0.8764, 0.238, 0.2383], ["O", "1a", 0.8825, 0.2429, 0.6308], ["O", "1a", 0.8911, 0.6054, 0.2638]], "relaxed_in": "r²SCAN+U (U = 1 eV on Pu)", "starting_structure": "a calculated one from the Alexandria database"}, "values": {"sites": {"K1": {"Vzz_1e21_V_per_m2": 2.59, "asymmetry": 0.66, "Vzz_axis": "at 68° to its shortest bond (to O)", "isotope": "39K", "quadrupole_coupling_size_MHz": 3.77, "highest_NQR_line_MHz": 2.02}, "K2": {"Vzz_1e21_V_per_m2": 2.28, "asymmetry": 0.73, "Vzz_axis": "at 67° to its shortest bond (to O)", "isotope": "39K", "quadrupole_coupling_size_MHz": 3.33, "highest_NQR_line_MHz": 1.81}, "Rh": {"Vzz_1e21_V_per_m2": 2.72, "asymmetry": 0.3}, "Pu1": {"Vzz_1e21_V_per_m2": null}, "Pu2": {"Vzz_1e21_V_per_m2": null}, "Pu3": {"Vzz_1e21_V_per_m2": null}, "O1": {"Vzz_1e21_V_per_m2": 5.97, "asymmetry": 0.42, "isotope": "17O", "quadrupole_coupling_size_MHz": 3.69, "highest_NQR_line_MHz": 1.07}, "O2": {"Vzz_1e21_V_per_m2": 5.26, "asymmetry": 0.34, "isotope": "17O", "quadrupole_coupling_size_MHz": 3.26, "highest_NQR_line_MHz": 0.956}, "O3": {"Vzz_1e21_V_per_m2": 7.21, "asymmetry": 0.34, "isotope": "17O", "quadrupole_coupling_size_MHz": 4.46, "highest_NQR_line_MHz": 1.31}, "O4": {"Vzz_1e21_V_per_m2": 7.25, "asymmetry": 0.31, "isotope": "17O", "quadrupole_coupling_size_MHz": 4.49, "highest_NQR_line_MHz": 1.32}, "O5": {"Vzz_1e21_V_per_m2": 5.25, "asymmetry": 0.23, "isotope": "17O", "quadrupole_coupling_size_MHz": 3.25, "highest_NQR_line_MHz": 0.964}, "O6": {"Vzz_1e21_V_per_m2": 6.0, "asymmetry": 0.34, "isotope": "17O", "quadrupole_coupling_size_MHz": 3.71, "highest_NQR_line_MHz": 1.09}, "O7": {"Vzz_1e21_V_per_m2": 7.96, "asymmetry": 0.45, "isotope": "17O", "quadrupole_coupling_size_MHz": 4.92, "highest_NQR_line_MHz": 1.42}, "O8": {"Vzz_1e21_V_per_m2": 7.61, "asymmetry": 0.52, "isotope": "17O", "quadrupole_coupling_size_MHz": 4.71, "highest_NQR_line_MHz": 1.35}, "O9": {"Vzz_1e21_V_per_m2": 5.25, "asymmetry": 0.3, "isotope": "17O", "quadrupole_coupling_size_MHz": 3.25, "highest_NQR_line_MHz": 0.959}, "O10": {"Vzz_1e21_V_per_m2": 5.23, "asymmetry": 0.16, "isotope": "17O", "quadrupole_coupling_size_MHz": 3.24, "highest_NQR_line_MHz": 0.967}, "O11": {"Vzz_1e21_V_per_m2": 7.76, "asymmetry": 0.49, "isotope": "17O", "quadrupole_coupling_size_MHz": 4.8, "highest_NQR_line_MHz": 1.38}, "O12": {"Vzz_1e21_V_per_m2": 7.95, "asymmetry": 0.4, "isotope": "17O", "quadrupole_coupling_size_MHz": 4.92, "highest_NQR_line_MHz": 1.43}}}, "ground_state": {"method": "r²SCAN+U", "program": "dft", "energy_above_hull_meV_per_atom": 166, "magnetic_order": "ferromagnetic"}, "notes_on_the_results": {"notes": ["In 10²¹ V/m², Vzz comes out as −35.8 (asymmetry 0.85) at Pu1, +51.1 (asymmetry 0.60) at Pu2 and +14.3 (asymmetry 0.72) at Pu3. That isn't given as a value, since the f shell may be partly filled, and this calculation can't be relied on for which of its orbitals are filled.", "Where the asymmetry is near 1, Vzz's sign and axis say little.", "The remaining notes are on the crystal's structure and ground state.", "The crystal's relaxation began in space group R-3m with 18 atoms in the primitive cell, and didn't keep that symmetry.", "The ground state's moments on plutonium are the spins alone, without the orbital moments that spin–orbit coupling brings. The real moments on plutonium, and their order, may be quite different, or they may vanish.", "The electrons with a U may settle in several states, and this is the lowest that a search found in this cell."]}, "run_times": {"this_property": ["r²SCAN+U single point with electric field gradients (36 atoms, 108 k-points, spin-polarised): 21 min on 16 vCPUs (Intel Xeon)."]}}